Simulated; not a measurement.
{"material": "amorphous SiO₂/largely crystalline HfO₂ with an oxide layer of 75% Y and 25% Mg", "family": "dipole layers between amorphous silica and largely crystalline hafnia", "design": {"dopant": "Mg", "codopant": "Y", "share": 75}, "added_cations_1e14_per_cm2": {"Mg": 1.81, "Y": 5.44}, "method": "Learned potentials made this structure. NEP89 quenched the two films, and PET-MAD relaxed them, and then, with every mass set to 25 u, melted the middle of the stack at 5000 K, held it at 3200 K for 4.5 ps, cooled it to 1400 K in 9 ps and then to 100 K, and relaxed it. r²SCAN at 500 eV (PAW, Γ point, dipole correction) then relaxed it for up to 12 steps, towards 0.12 eV/Å. Atoms tagged 0 stayed where the potentials put them, and those tagged 2 moved as one body. The undoped stacks' and crystalline oxides' values were calculated beforehand in the DFT code, with the same PAW files. A threshold shift is the vacuum step of a blank, which is the same stack with a layer of HfO₂, less this stack's.", "check_against_measurements": "This method missed its check: for six elements, differences between mean shifts were 0.32 V off, where 0.25 was allowed and predicting no change gives 0.44. That supports a large change's direction, and not its size. The other quantities are unchecked. Measured with Y alone, in other stacks: −0.14 V for 0.1 nm of its oxide, and −0.22 V for 0.7 nm (Zheng et al., IEEE Transactions on Electron Devices, 2022).", "limits": "There is no silicon channel, gate metal or fixed charge, and the layer was put at the interface by hand. The potentials have no explicit long-range electrostatics. PET-MAD's energies favour large dipoles more than r²SCAN's do, so it probably exaggerates differences between layers. The slab's free faces can set its gap. The melt's height is fixed by an assumed volume for each oxide, which the added thickness mostly repeats.", "note": "This is one small glass. Its step scatters from glass to glass by 0.6 to 1.2 V, depending on the layer, so only the mean of many is a prediction. A state's shares are as the DFT code divides it among the atoms, and another division would give other shares.", "zero_of_the_shifts": "The blank only adds HfO₂ to HfO₂, which should shift nothing, yet its vacuum step lies 0.26 ± 0.05 V from that of the stack with no layer, for an unknown cause. So the zero of these shifts is unsure by about that much, and those from the blank were mostly more negative than the measured ones.", "threshold_shift_of_all_cells_V": {"mean": -0.417, "standard_error": 0.074, "cells": 127, "mean_from_the_stack_with_no_layer": -0.151}, "r2SCAN": {"vacuum_step_hafnia_less_silica_eV": -0.845, "slab_gap_eV": 4.292, "highest_filled_state_shares": {"O": 0.95, "Si": 0.0, "Hf": 0.04, "Mg": 0.0, "Y": 0.0}, "lowest_empty_state_shares": {"O": 0.45, "Si": 0.01, "Hf": 0.4, "Mg": 0.01, "Y": 0.13}, "threshold_shift_V": -0.106, "largest_force_left_eV_per_angstrom": 0.026, "dopants": {"Mg": {"effective_coordination_number": 4.32, "oxygen_bond_angstrom": 2.022, "share_of_its_oxygens_on_Si": 0.67, "share_of_its_oxygens_on_Hf": 0.33}, "Y": {"effective_coordination_number": 5.56, "oxygen_bond_angstrom": 2.283, "share_of_its_oxygens_on_Si": 0.33, "share_of_its_oxygens_on_Hf": 0.73}}, "Si_O_Si_bridges": 40, "oxygens_on_one_Si": 16, "O_O_bonds": 0}, "structure_from_the_learned_potentials": {"cell_angstrom": [10.5, 10.5, 29.0], "elements": "O O O O Si O O Si O O O Si O O Si O O Si O O O O O O O O O O Si O Si O Si O O Si O Si O O O O Si O Si O O Si O O Si Si Si O O Si O O O O O Si Si O Si Si O Si Si Si O O O O O O O O O O Hf Hf Hf Hf Hf O Hf O O Hf Hf O O O O O O O O Hf O O O Hf Hf O Hf O O Hf Hf O Hf O O Hf O O O O O O Hf O O Hf Hf Hf O O Hf Hf Hf O Hf O O O O O O O O O O O O O O O O Mg Y O Y O Y Y O O Mg Y Y", "tags": "0100001010110000100011001011011001110111011010101010100011111110001101102121212122212111221212222211221212211112222121111221121121112222111112211111111111111111111", "positions_angstrom": [[1.927, 1.31, 7.703], [8.124, 7.348, 14.171], [3.949, 4.829, 5.932], [0.362, 1.265, 5.582], [1.901, 1.433, 6.07], [4.692, 8.739, 5.448], [2.769, 2.143, 16.62], [2.369, 4.428, 6.062], [2.201, 4.636, 16.48], [0.579, 6.617, 7.506], [9.48, 3.496, 11.425], [7.384, 6.061, 10.763], [9.398, 4.539, 7.283], [5.057, 4.369, 8.132], [8.849, 8.543, 6.127], [2.846, 0.21, 5.556], [0.522, 4.683, 18.372], [0.757, 1.27, 8.819], [10.086, 7.746, 5.406], [2.122, 8.178, 5.927], [8.039, 9.72, 12.863], [7.75, 6.966, 9.498], [7.41, 8.107, 5.494], [7.438, 3.297, 8.508], [5.182, 2.626, 9.994], [5.612, 6.641, 6.741], [4.945, 7.975, 9.681], [0.822, 9.793, 12.339], [5.364, 5.053, 6.702], [9.637, 0.818, 11.194], [1.497, 1.242, 16.141], [6.166, 9.104, 7.566], [8.04, 3.655, 7.031], [0.931, 2.096, 12.525], [10.44, 5.194, 9.589], [8.542, 8.371, 9.309], [9.86, 1.13, 8.015], [8.061, 8.918, 14.333], [3.833, 1.116, 11.727], [0.742, 2.517, 9.826], [2.357, 2.89, 5.508], [7.568, 9.465, 10.114], [1.342, 5.959, 15.988], [6.804, 4.389, 6.22], [10.49, 2.265, 11.244], [1.598, 4.3, 7.517], [5.654, 9.207, 11.953], [5.981, 8.136, 6.258], [6.532, 1.037, 11.511], [1.528, 5.65, 5.307], [5.036, 1.185, 10.721], [9.491, 1.085, 6.428], [6.054, 3.721, 9.24], [8.904, 10.156, 5.976], [3.611, 9.394, 7.754], [0.962, 7.053, 5.988], [0.148, 2.166, 16.092], [3.714, 7.366, 11.956], [9.877, 8.633, 10.226], [1.086, 10.462, 9.724], [6.56, 4.747, 10.385], [7.034, 9.992, 11.579], [5.049, 7.859, 11.299], [8.875, 8.168, 7.702], [4.966, 9.235, 8.645], [0.256, 5.11, 8.021], [6.303, 6.814, 11.754], [10.083, 5.014, 11.175], [3.306, 9.262, 6.154], [0.116, 9.925, 10.916], [5.055, 0.088, 9.516], [8.444, 2.309, 6.208], [2.493, 6.438, 23.631], [1.077, 2.229, 18.78], [2.488, 1.189, 23.634], [6.844, 9.354, 15.396], [5.99, 8.878, 23.69], [4.309, 5.06, 18.031], [4.238, 1.229, 21.68], [4.228, 2.552, 18.795], [9.491, 5.067, 22.16], [4.241, 2.482, 23.264], [0.742, 7.731, 23.261], [0.889, 6.577, 19.369], [7.739, 7.731, 23.261], [8.295, 4.214, 17.046], [0.553, 0.179, 19.117], [9.301, 10.228, 20.092], [7.74, 1.231, 21.679], [0.741, 2.481, 23.262], [2.442, 3.779, 18.313], [2.491, 8.879, 23.693], [9.32, 0.954, 17.871], [0.742, 3.952, 21.873], [0.737, 1.23, 21.678], [2.491, 3.63, 23.691], [9.489, 6.435, 23.632], [7.738, 6.481, 21.677], [7.594, 4.68, 14.294], [2.649, 8.712, 17.751], [5.989, 6.438, 23.631], [9.491, 3.627, 23.685], [2.505, 5.154, 19.942], [2.493, 10.317, 22.165], [9.804, 3.122, 17.862], [5.99, 1.189, 23.634], [5.99, 5.068, 22.16], [4.15, 7.756, 16.824], [6.192, 6.535, 15.682], [7.982, 0.39, 16.385], [4.209, 0.76, 19.564], [7.74, 9.204, 21.874], [5.991, 10.318, 22.164], [9.491, 8.875, 23.685], [5.991, 3.629, 23.688], [7.778, 0.879, 19.402], [4.238, 6.479, 21.674], [6.009, 0.1, 20.075], [0.599, 8.644, 18.936], [2.344, 6.395, 14.774], [2.436, 10.457, 19.964], [4.24, 3.952, 21.874], [4.24, 7.73, 23.262], [8.302, 2.823, 19.281], [9.536, 6.246, 19.858], [7.741, 2.482, 23.262], [8.348, 5.814, 15.768], [4.451, 6.344, 19.565], [4.241, 9.202, 21.875], [1.468, 7.042, 17.217], [4.724, 1.603, 16.576], [6.206, 8.108, 17.029], [9.492, 10.317, 22.162], [0.744, 9.204, 21.875], [2.491, 5.067, 22.161], [7.74, 3.954, 21.872], [5.867, 7.655, 19.027], [4.174, 10.325, 17.751], [1.418, 10.443, 17.203], [7.488, 9.6, 18.015], [5.986, 5.08, 20.07], [9.491, 1.185, 23.634], [0.74, 6.478, 21.677], [4.738, 4.901, 13.699], [5.434, 3.497, 16.186], [10.323, 5.734, 15.577], [5.157, 1.193, 14.805], [8.081, 1.625, 14.804], [6.609, 1.526, 17.61], [8.753, 5.877, 11.572], [0.885, 5.304, 12.017], [6.433, 6.131, 13.672], [6.421, 3.847, 18.283], [9.274, 9.694, 15.138], [6.317, 2.948, 14.141], [7.945, 7.054, 17.41], [10.033, 0.863, 13.835], [4.267, 5.511, 15.845], [2.916, 7.707, 19.413], [1.652, 0.617, 14.664], [2.343, 0.634, 12.777], [2.803, 5.693, 12.807], [8.074, 7.748, 19.568]]}, "structure_after_r2SCAN": {"cell_angstrom": [10.5, 10.5, 29.0], "elements": "O O O O Si O O Si O O O Si O O Si O O Si O O O O O O O O O O Si O Si O Si O O Si O Si O O O O Si O Si O O Si O O Si Si Si O O Si O O O O O Si Si O Si Si O Si Si Si O O O O O O O O O O Hf Hf Hf Hf Hf O Hf O O Hf Hf O O O O O O O O Hf O O O Hf Hf O Hf O O Hf Hf O Hf O O Hf O O O O O O Hf O O Hf Hf Hf O O Hf Hf Hf O Hf O O O O O O O O O O O O O O O O Mg Y O Y O Y Y O O Mg Y Y", "tags": "0100001010110000100011001011011001110111011010101010100011111110001101102121212122212111221212222211221212211112222121111221121121112222111112211111111111111111111", "positions_angstrom": [[1.927, 1.31, 7.703], [8.134, 6.873, 14.027], [3.949, 4.829, 5.932], [0.362, 1.265, 5.582], [1.901, 1.433, 6.07], [4.692, 8.739, 5.448], [2.759, 1.594, 16.495], [2.369, 4.428, 6.062], [2.167, 4.055, 16.269], [0.579, 6.617, 7.506], [9.423, 3.361, 11.373], [7.384, 6.012, 10.72], [9.398, 4.539, 7.283], [5.057, 4.369, 8.132], [8.849, 8.543, 6.127], [2.846, 0.21, 5.556], [0.504, 4.087, 18.19], [0.757, 1.27, 8.819], [10.086, 7.746, 5.406], [2.122, 8.178, 5.927], [7.975, 9.334, 12.76], [7.736, 6.886, 9.433], [7.41, 8.107, 5.494], [7.438, 3.297, 8.508], [5.242, 2.567, 9.998], [5.612, 6.641, 6.741], [4.922, 7.93, 9.627], [0.854, 9.63, 12.213], [5.364, 5.053, 6.702], [9.625, 0.689, 11.166], [1.491, 0.69, 16.029], [6.166, 9.104, 7.566], [8.04, 3.655, 7.031], [0.882, 1.92, 12.576], [10.432, 5.127, 9.578], [8.495, 8.313, 9.287], [9.86, 1.13, 8.015], [8.062, 8.442, 14.182], [3.818, 1.156, 11.718], [0.786, 2.438, 9.907], [2.357, 2.89, 5.508], [7.488, 9.371, 10.086], [1.328, 5.388, 15.781], [6.804, 4.389, 6.22], [10.462, 2.143, 11.291], [1.598, 4.3, 7.517], [5.501, 9.107, 11.894], [5.981, 8.136, 6.258], [6.502, 0.893, 11.597], [1.528, 5.65, 5.307], [5.043, 1.143, 10.74], [9.491, 1.085, 6.428], [6.052, 3.696, 9.231], [8.904, 10.156, 5.976], [3.611, 9.394, 7.754], [0.962, 7.053, 5.988], [0.123, 1.589, 15.942], [3.702, 7.078, 11.841], [9.83, 8.545, 10.187], [1.049, 10.388, 9.631], [6.515, 4.716, 10.386], [6.941, 9.806, 11.576], [5.0, 7.714, 11.242], [8.875, 8.168, 7.702], [4.966, 9.235, 8.645], [0.256, 5.11, 8.021], [6.321, 6.767, 11.718], [10.049, 4.87, 11.148], [3.306, 9.262, 6.154], [0.11, 9.824, 10.826], [5.054, 0.068, 9.528], [8.444, 2.309, 6.208], [2.454, 5.764, 23.437], [1.048, 1.633, 18.602], [2.45, 0.515, 23.44], [6.832, 8.829, 15.244], [5.951, 8.205, 23.496], [4.269, 4.454, 17.832], [4.199, 0.555, 21.486], [4.223, 1.947, 18.629], [9.452, 4.393, 21.966], [4.202, 1.808, 23.07], [0.703, 7.057, 23.067], [0.871, 5.971, 19.175], [7.7, 7.058, 23.067], [8.281, 3.653, 16.865], [0.524, -0.417, 18.958], [9.256, 9.588, 19.9], [7.701, 0.557, 21.485], [0.702, 1.807, 23.068], [2.427, 3.185, 18.104], [2.452, 8.205, 23.499], [9.296, 0.38, 17.724], [0.703, 3.279, 21.679], [0.698, 0.556, 21.484], [2.452, 2.956, 23.497], [9.45, 5.762, 23.438], [7.699, 5.807, 21.483], [7.556, 4.177, 14.096], [2.612, 8.117, 17.588], [5.95, 5.764, 23.438], [9.452, 2.953, 23.491], [2.487, 4.528, 19.757], [2.454, 9.643, 21.971], [9.757, 2.548, 17.719], [5.951, 0.515, 23.44], [5.952, 4.394, 21.967], [4.126, 7.161, 16.667], [6.178, 5.989, 15.521], [7.961, -0.153, 16.24], [4.181, 0.152, 19.365], [7.701, 8.53, 21.68], [5.952, 9.644, 21.97], [9.452, 8.202, 23.491], [5.952, 2.955, 23.494], [7.736, 0.272, 19.243], [4.2, 5.805, 21.481], [5.97, -0.525, 19.886], [0.606, 8.06, 18.731], [2.351, 5.86, 14.598], [2.419, 9.825, 19.767], [4.201, 3.278, 21.68], [4.201, 7.056, 23.068], [8.254, 2.23, 19.106], [9.514, 5.698, 19.636], [7.702, 1.808, 23.068], [8.333, 5.263, 15.593], [4.42, 5.718, 19.376], [4.202, 8.528, 21.681], [1.455, 6.445, 17.033], [4.706, 1.019, 16.371], [6.17, 7.553, 16.863], [9.453, 9.643, 21.968], [0.706, 8.53, 21.681], [2.452, 4.393, 21.967], [7.701, 3.28, 21.679], [5.851, 7.026, 18.849], [4.174, 9.734, 17.543], [1.408, 9.877, 17.045], [7.45, 9.033, 17.852], [5.934, 4.43, 19.882], [9.452, 0.511, 23.44], [0.701, 5.804, 21.483], [4.739, 4.472, 13.49], [5.394, 2.92, 15.984], [10.306, 5.184, 15.372], [5.115, 0.633, 14.594], [8.039, 1.142, 14.709], [6.573, 0.949, 17.422], [8.744, 5.774, 11.517], [0.855, 5.08, 11.993], [6.41, 5.668, 13.516], [6.379, 3.252, 18.076], [9.278, 9.217, 14.974], [6.296, 2.416, 13.942], [7.924, 6.507, 17.222], [10.05, 0.494, 13.794], [4.244, 4.963, 15.657], [2.892, 7.087, 19.234], [1.681, 0.139, 14.537], [2.36, 0.45, 12.715], [2.856, 5.307, 12.599], [8.047, 7.185, 19.372]]}, "run_times": ["melt and quench of 2 cells with the learned potential PET-MAD, 64 runs (163 atoms): 2,088 to 6,359 s each on 4 vCPUs (AMD EPYC, Intel Xeon).", "r²SCAN relaxation, 127 runs (163 atoms): 118 to 863 s each on 16 vCPUs (AMD EPYC, Intel Xeon).", "HSE06 single point, 4 runs (163 atoms): 732 to 803 s each on 16 vCPUs (AMD EPYC, Intel Xeon)."]}